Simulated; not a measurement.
{"formula": "LaTiSb2", "space_group": "P4/nmm", "property": "magnetic moments under pressure", "method": {"name": "r²SCAN+rVV10, from cells of slightly less and more volume with the shape and atoms relaxed, at 0 K", "program": "dft", "known_error": "In our tests of r²SCAN on three strongly magnetic metals, the net moment's fall with pressure was within 12% of the measured one in two of them, but three times too small in YFe₂, and in 29 crystals whose d ln m/d ln V was 1 or more, another meta-GGA found no magnetic order in half, and typically differed by a factor of two in the rest."}, "notes": ["The values leave out spin–orbit coupling.", "The remaining notes are on the crystal's structure and ground state.", "r²SCAN+rVV10 can give a metal moments that are too large, or that the real one lacks, and can choose the wrong order."], "caution": "The crystal's structure or ground state is in some doubt; see the notes after the results.", "values": {"log_moment_slope_with_log_volume": 0.6, "hydrostatic_bulk_modulus_GPa": 73.2}, "structure": {"origin_choice": 2, "cell": {"a": 4.308, "c": 11.454}, "sites": [["La", "2c", 0.25, 0.25, 0.2768], ["Ti", "2a", 0.75, 0.25, 0], ["Sb", "2b", 0.75, 0.25, 0.5], ["Sb", "2c", 0.25, 0.25, 0.8364]], "relaxed_in": "r²SCAN+rVV10", "starting_structure": "a calculated one from the Open Quantum Materials Database"}, "ground_state": {"method": "r²SCAN+rVV10", "program": "dft", "energy_above_hull_meV_per_atom": 84, "magnetic_order": "antiferromagnetic", "kind_of_order_is_decided_in_this_method": false}, "notes_on_the_results": {"notes": ["With 2% less and more volume (steps of 0.02 in ln V), and the shape and atoms relaxed, in the same magnetic order, the pressure changes by +1.53 and −1.40 GPa, which is a bulk modulus of 73.2 GPa. Each 1% of volume changes a by 0.31% and c by 0.38%.", "The integral of the spin density's size, which is 0.36 μB per atom, changes by −1.17% when squeezed and by +1.23% when stretched, so d ln m/d ln V is 0.60.", "The remaining notes are on the crystal's structure and ground state.", "The magnetic order is undecided, since the lowest states are too close to rank with confidence."]}, "run_times": {"this_property": ["r²SCAN+rVV10 relaxation in a fixed cell, 5 runs (16 atoms, 256 k-points, spin-polarised): from 43 s (1 step) to 2.1 min (3 steps) on 16 vCPUs (Intel Xeon), summing to 6.1 min."]}}